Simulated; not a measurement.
{"material": "amorphous Be₀.₆Zr₀.₄O₁.₄ on GaN", "family": "amorphous insulators on GaN and silicon carbide", "design": {"channel": "GaN", "host": "Be", "guest": "Zr", "share": 0.4, "nitrogen": 0}, "what": "one periodic stack of amorphous Be₀.₆Zr₀.₄O₁.₄ and GaN(0001), with two interfaces", "formula": "Be32Ga120Zr21H18N120O83", "method": "Quenched from the melt with the learned potential PET-MAD, and partly relaxed in r²SCAN with the channel's inner planes held. The barriers use this stack's line-up, HSE06 edges for the channel, and dielectric-dependent PBE0 edges for the vibrating glass. The channel is two mirrored halves, whose backs are capped with hydrogen and face each other across a gap.", "check_against_measurements": {"summary": "Barriers for holes were compared with 18 photoemission values from three groups, mostly of simple oxides on GaN. A change of insulator within one group's values was 0.63 eV off, against 1.03 eV for predicting no change, but among the metal oxides alone it was hardly better than predicting no change. Barriers for electrons failed the same check (1.6 eV off, no better than no change), and oxynitrides, the interface's own dipole and the other properties are unchecked.", "properties": {"barrier for holes": {"bar": "missed, with an error in a change of 0.63 eV, where 0.5 was allowed and predicting no change gives 1.03", "least_change_taken_as_resolved": "0.65 eV"}}, "failed": {"barrier for electrons": "an error in a change of 1.63 eV, against a bar of 0.50 and 1.60 for predicting no change"}}, "known_limit": "Against 12 measured cases on GaN and SiC, ten of this method's conduction edges were within about 0.8 eV, as often high as low. MgO's was about 3 eV too low, and that of an oxide of Al and Ti 1.5 eV too high. So a change in the barrier for electrons between insulators was no better than predicting none.", "caveats": ["By our own rule, a cell is partly crystallised if its cations' strongest Bragg peak is over half a perfect crystal's. Glassy ones have 0.15 to 0.4 of it, and some lie between.", "The hybrid's gaps of these glasses can miss those of real films by about 2 eV either way. Silica's is 9.9 eV against a measured 8.9 (Afanas'ev and Stesmans, 2000), and MgO's barriers on GaN are 2.3 eV for holes and 0.1 for electrons, against a measured 1.2 and 2.8 (Supardan and colleagues, 2019)."], "quench_ps": 13.8, "partly_crystallised": false, "strongest_bragg_peak_of_the_cations": 0.172, "barriers_ev": {"electrons": 2.299, "holes": 0.994}, "r2scan_gap_at_one_k_point_ev": 2.328, "largest_force_left_ev_angstrom": 0.1, "structure_from_learned_potential": {"lattice_angstrom": [[9.567, 5.524, 0.0], [-9.567, 5.524, 0.0], [0.0, 0.0, 45.077]], "sites_fractional": [["Ga", 0.0013, 0.5038, 0.6218], ["Ga", 0.1687, 0.8298, 0.6235], ["Ga", 0.0055, 0.0034, 0.623], ["Ga", 0.1762, 0.3324, 0.6237], ["Ga", 0.328, 0.6643, 0.6181], ["Ga", 0.3318, 0.1558, 0.6261], ["Ga", 0.5013, 0.5059, 0.623], ["Ga", 0.6698, 0.8388, 0.623], ["Ga", 0.5037, 0.9992, 0.6216], ["Ga", 0.6649, 0.3298, 0.6237], ["Ga", 0.8329, 0.6684, 0.6217], ["Ga", 0.837, 0.1693, 0.6213], ["N", 0.1625, 0.6671, 0.6056], ["N", 0.3357, 0.9967, 0.6086], ["N", 0.1739, 0.166, 0.6086], ["N", 0.3345, 0.4984, 0.607], ["N", 0.5009, 0.8316, 0.6081], ["N", 0.497, 0.3316, 0.6116], ["N", 0.6678, 0.671, 0.6081], ["N", 0.8374, 0.0018, 0.608], ["N", 0.6704, 0.1694, 0.6077], ["N", 0.8291, 0.4975, 0.6086], ["N", 0.0027, 0.8349, 0.6095], ["N", 0.0073, 0.3363, 0.61], ["Ga", 0.1654, 0.6671, 0.5636], ["Ga", 0.3333, 0.9997, 0.5652], ["Ga", 0.1683, 0.1668, 0.5654], ["Ga", 0.3334, 0.4989, 0.5643], ["Ga", 0.5009, 0.8336, 0.5646], ["Ga", 0.4989, 0.3325, 0.5663], ["Ga", 0.6665, 0.6673, 0.5649], ["Ga", 0.834, 0.9998, 0.5649], ["Ga", 0.6673, 0.1675, 0.5646], ["Ga", 0.8324, 0.4993, 0.5651], ["Ga", 0.0008, 0.8338, 0.5655], ["Ga", 0.0019, 0.3342, 0.5655], ["N", 0.0, 0.5, 0.5506], ["N", 0.1667, 0.8333, 0.5506], ["N", 0.0, 0.0, 0.5506], ["N", 0.1667, 0.3333, 0.5506], ["N", 0.3333, 0.6667, 0.5506], ["N", 0.3333, 0.1667, 0.5506], ["N", 0.5, 0.5, 0.5506], ["N", 0.6667, 0.8333, 0.5506], ["N", 0.5, 0.0, 0.5506], ["N", 0.6667, 0.3333, 0.5506], ["N", 0.8333, 0.6667, 0.5506], ["N", 0.8333, 0.1667, 0.5506], ["Ga", 0.0, 0.5, 0.5072], ["Ga", 0.1667, 0.8333, 0.5072], ["Ga", 0.0, 0.0, 0.5072], ["Ga", 0.1667, 0.3333, 0.5072], ["Ga", 0.3333, 0.6667, 0.5072], ["Ga", 0.3333, 0.1667, 0.5072], ["Ga", 0.5, 0.5, 0.5072], ["Ga", 0.6667, 0.8333, 0.5072], ["Ga", 0.5, 0.0, 0.5072], ["Ga", 0.6667, 0.3333, 0.5072], ["Ga", 0.8333, 0.6667, 0.5072], ["Ga", 0.8333, 0.1667, 0.5072], ["N", 0.1667, 0.6667, 0.493], ["N", 0.3333, 1.0, 0.493], ["N", 0.1667, 0.1667, 0.493], ["N", 0.3333, 0.5, 0.493], ["N", 0.5, 0.8333, 0.493], ["N", 0.5, 0.3333, 0.493], ["N", 0.6667, 0.6667, 0.493], ["N", 0.8333, 1.0, 0.493], ["N", 0.6667, 0.1667, 0.493], ["N", 0.8333, 0.5, 0.493], ["N", 0.0, 0.8333, 0.493], ["N", 1.0, 0.3333, 0.493], ["Ga", 0.1667, 0.6667, 0.4496], ["Ga", 0.3333, 1.0, 0.4496], ["Ga", 0.1667, 0.1667, 0.4496], ["Ga", 0.3333, 0.5, 0.4496], ["Ga", 0.5, 0.8333, 0.4496], ["Ga", 0.5, 0.3333, 0.4496], ["Ga", 0.6667, 0.6667, 0.4496], ["Ga", 0.8333, 1.0, 0.4496], ["Ga", 0.6667, 0.1667, 0.4496], ["Ga", 0.8333, 0.5, 0.4496], ["Ga", 0.0, 0.8333, 0.4496], ["Ga", 1.0, 0.3333, 0.4496], ["N", 0.0, 0.5, 0.4354], ["N", 0.1667, 0.8333, 0.4354], ["N", 0.0, 0.0, 0.4354], ["N", 0.1667, 0.3333, 0.4354], ["N", 0.3333, 0.6667, 0.4354], ["N", 0.3333, 0.1667, 0.4354], ["N", 0.5, 0.5, 0.4354], ["N", 0.6667, 0.8333, 0.4354], ["N", 0.5, 0.0, 0.4354], ["N", 0.6667, 0.3333, 0.4354], ["N", 0.8333, 0.6667, 0.4354], ["N", 0.8333, 0.1667, 0.4354], ["Ga", 0.0, 0.5, 0.392], ["Ga", 0.1667, 0.8333, 0.392], ["Ga", 0.0, 0.0, 0.392], ["Ga", 0.1667, 0.3333, 0.392], ["Ga", 0.3333, 0.6667, 0.392], ["Ga", 0.3333, 0.1667, 0.392], ["Ga", 0.5, 0.5, 0.392], ["Ga", 0.6667, 0.8333, 0.392], ["Ga", 0.5, 0.0, 0.392], ["Ga", 0.6667, 0.3333, 0.392], ["Ga", 0.8333, 0.6667, 0.392], ["Ga", 0.8333, 0.1667, 0.392], ["N", 0.1667, 0.6667, 0.3778], ["N", 0.3333, 1.0, 0.3778], ["N", 0.1667, 0.1667, 0.3778], ["N", 0.3333, 0.5, 0.3778], ["N", 0.5, 0.8333, 0.3778], ["N", 0.5, 0.3333, 0.3778], ["N", 0.6667, 0.6667, 0.3778], ["N", 0.8333, 1.0, 0.3778], ["N", 0.6667, 0.1667, 0.3778], ["N", 0.8333, 0.5, 0.3778], ["N", 0.0, 0.8333, 0.3778], ["N", 1.0, 0.3333, 0.3778], ["H", 0.3333, 1.0, 0.3551], ["H", 0.1667, 0.1667, 0.3551], ["H", 0.3333, 0.5, 0.3551], ["H", 0.5, 0.8333, 0.3551], ["H", 0.6667, 0.6667, 0.3551], ["H", 0.6667, 0.1667, 0.3551], ["H", 0.8333, 0.5, 0.3551], ["H", 0.0, 0.8333, 0.3551], ["H", 1.0, 0.3333, 0.3551], ["Ga", 0.9926, 0.496, 0.0003], ["Ga", 0.1597, 0.8237, 0.0003], ["Ga", 0.9957, 0.991, 0.0033], ["Ga", 0.1629, 0.3293, 0.0074], ["Ga", 0.3263, 0.6634, 0.0001], ["Ga", 0.3295, 0.1575, 0.9994], ["Ga", 0.4971, 0.4896, 0.997], ["Ga", 0.667, 0.8298, 0.0001], ["Ga", 0.4972, 0.988, 0.9993], ["Ga", 0.6602, 0.3246, 0.9992], ["Ga", 0.8307, 0.6624, 0.9987], ["Ga", 0.8299, 0.1565, 0.0005], ["N", 0.1598, 0.6585, 0.0158], ["N", 0.3297, 0.9908, 0.0137], ["N", 0.1658, 0.1632, 0.0148], ["N", 0.333, 0.4968, 0.0128], ["N", 0.4974, 0.8241, 0.0144], ["N", 0.4936, 0.3246, 0.0139], ["N", 0.6607, 0.6576, 0.0128], ["N", 0.832, 0.995, 0.0161], ["N", 0.6637, 0.1587, 0.0136], ["N", 0.8247, 0.493, 0.0139], ["N", 0.996, 0.8255, 0.0156], ["N", 0.9954, 0.3289, 0.0145], ["Ga", 0.1658, 0.6659, 0.058], ["Ga", 0.333, 0.9984, 0.0571], ["Ga", 0.1673, 0.165, 0.0587], ["Ga", 0.3359, 0.5019, 0.0577], ["Ga", 0.5002, 0.8328, 0.0574], ["Ga", 0.4996, 0.3325, 0.057], ["Ga", 0.6664, 0.6656, 0.0566], ["Ga", 0.8327, 0.9993, 0.0584], ["Ga", 0.6658, 0.1658, 0.0571], ["Ga", 0.8319, 0.4995, 0.0572], ["Ga", 0.9994, 0.8312, 0.0581], ["Ga", 0.9978, 0.3332, 0.0584], ["N", 0.0, 0.5, 0.0718], ["N", 0.1667, 0.8333, 0.0718], ["N", 0.0, 0.0, 0.0718], ["N", 0.1667, 0.3333, 0.0718], ["N", 0.3333, 0.6667, 0.0718], ["N", 0.3333, 0.1667, 0.0718], ["N", 0.5, 0.5, 0.0718], ["N", 0.6667, 0.8333, 0.0718], ["N", 0.5, 0.0, 0.0718], ["N", 0.6667, 0.3333, 0.0718], ["N", 0.8333, 0.6667, 0.0718], ["N", 0.8333, 0.1667, 0.0718], ["Ga", 0.0, 0.5, 0.1152], ["Ga", 0.1667, 0.8333, 0.1152], ["Ga", 0.0, 0.0, 0.1152], ["Ga", 0.1667, 0.3333, 0.1152], ["Ga", 0.3333, 0.6667, 0.1152], ["Ga", 0.3333, 0.1667, 0.1152], ["Ga", 0.5, 0.5, 0.1152], ["Ga", 0.6667, 0.8333, 0.1152], ["Ga", 0.5, 0.0, 0.1152], ["Ga", 0.6667, 0.3333, 0.1152], ["Ga", 0.8333, 0.6667, 0.1152], ["Ga", 0.8333, 0.1667, 0.1152], ["N", 0.1667, 0.6667, 0.1294], ["N", 0.3333, 1.0, 0.1294], ["N", 0.1667, 0.1667, 0.1294], ["N", 0.3333, 0.5, 0.1294], ["N", 0.5, 0.8333, 0.1294], ["N", 0.5, 0.3333, 0.1294], ["N", 0.6667, 0.6667, 0.1294], ["N", 0.8333, 1.0, 0.1294], ["N", 0.6667, 0.1667, 0.1294], ["N", 0.8333, 0.5, 0.1294], ["N", 0.0, 0.8333, 0.1294], ["N", 1.0, 0.3333, 0.1294], ["Ga", 0.1667, 0.6667, 0.1728], ["Ga", 0.3333, 1.0, 0.1728], ["Ga", 0.1667, 0.1667, 0.1728], ["Ga", 0.3333, 0.5, 0.1728], ["Ga", 0.5, 0.8333, 0.1728], ["Ga", 0.5, 0.3333, 0.1728], ["Ga", 0.6667, 0.6667, 0.1728], ["Ga", 0.8333, 1.0, 0.1728], ["Ga", 0.6667, 0.1667, 0.1728], ["Ga", 0.8333, 0.5, 0.1728], ["Ga", 0.0, 0.8333, 0.1728], ["Ga", 1.0, 0.3333, 0.1728], ["N", 0.0, 0.5, 0.187], ["N", 0.1667, 0.8333, 0.187], ["N", 0.0, 0.0, 0.187], ["N", 0.1667, 0.3333, 0.187], ["N", 0.3333, 0.6667, 0.187], ["N", 0.3333, 0.1667, 0.187], ["N", 0.5, 0.5, 0.187], ["N", 0.6667, 0.8333, 0.187], ["N", 0.5, 0.0, 0.187], ["N", 0.6667, 0.3333, 0.187], ["N", 0.8333, 0.6667, 0.187], ["N", 0.8333, 0.1667, 0.187], ["Ga", 0.0, 0.5, 0.2305], ["Ga", 0.1667, 0.8333, 0.2305], ["Ga", 0.0, 0.0, 0.2305], ["Ga", 0.1667, 0.3333, 0.2305], ["Ga", 0.3333, 0.6667, 0.2305], ["Ga", 0.3333, 0.1667, 0.2305], ["Ga", 0.5, 0.5, 0.2305], ["Ga", 0.6667, 0.8333, 0.2305], ["Ga", 0.5, 0.0, 0.2305], ["Ga", 0.6667, 0.3333, 0.2305], ["Ga", 0.8333, 0.6667, 0.2305], ["Ga", 0.8333, 0.1667, 0.2305], ["N", 0.1667, 0.6667, 0.2447], ["N", 0.3333, 1.0, 0.2447], ["N", 0.1667, 0.1667, 0.2447], ["N", 0.3333, 0.5, 0.2447], ["N", 0.5, 0.8333, 0.2447], ["N", 0.5, 0.3333, 0.2447], ["N", 0.6667, 0.6667, 0.2447], ["N", 0.8333, 1.0, 0.2447], ["N", 0.6667, 0.1667, 0.2447], ["N", 0.8333, 0.5, 0.2447], ["N", 0.0, 0.8333, 0.2447], ["N", 1.0, 0.3333, 0.2447], ["H", 0.3333, 1.0, 0.2673], ["H", 0.1667, 0.1667, 0.2673], ["H", 0.3333, 0.5, 0.2673], ["H", 0.5, 0.8333, 0.2673], ["H", 0.6667, 0.6667, 0.2673], ["H", 0.6667, 0.1667, 0.2673], ["H", 0.8333, 0.5, 0.2673], ["H", 0.0, 0.8333, 0.2673], ["H", 1.0, 0.3333, 0.2673], ["O", 0.6593, 0.1746, 0.9091], ["O", 0.4922, 0.7047, 0.71], ["O", 0.1015, 0.4408, 0.7681], ["O", 0.2771, 0.8463, 0.8201], ["Be", 0.4938, 0.2017, 0.8284], ["O", 0.5334, 0.928, 0.7638], ["Zr", 0.8229, 0.5068, 0.6867], ["O", 0.9845, 0.4975, 0.9595], ["O", 0.5404, 0.6088, 0.8659], ["O", 0.8435, 0.8258, 0.7151], ["Be", 0.9114, 0.8904, 0.8262], ["Zr", 0.9282, 0.7129, 0.8628], ["O", 0.4901, 0.279, 0.9116], ["O", 0.3243, 0.0984, 0.6669], ["Be", 0.9812, 0.8064, 0.7191], ["Zr", 0.128, 0.8012, 0.7882], ["Be", 0.9591, 0.4254, 0.8628], ["O", 0.0118, 0.8562, 0.7573], ["Be", 0.6407, 0.789, 0.9303], ["O", 0.9955, 0.5407, 0.6617], ["O", 0.8482, 0.6843, 0.9584], ["O", 0.0975, 0.1153, 0.9179], ["Be", 0.5782, 0.9187, 0.7968], ["O", 0.3693, 0.9384, 0.7078], ["O", 0.5645, 0.5469, 0.8096], ["Be", 0.6819, 0.019, 0.6746], ["O", 0.6548, 0.5216, 0.7088], ["Be", 0.7077, 0.0694, 0.8935], ["O", 0.6268, 0.2288, 0.845], ["O", 0.4894, 0.2697, 0.7976], ["O", 0.6908, 0.5125, 0.9161], ["O", 0.0788, 0.389, 0.9247], ["Be", 0.1356, 0.6424, 0.9503], ["O", 0.3446, 0.101, 0.8424], ["O", 0.5566, 0.1845, 0.7386], ["O", 0.002, 0.7625, 0.9087], ["O", 0.884, 0.1521, 0.9031], ["Zr", 0.6564, 0.3579, 0.8815], ["O", 0.4786, 0.4158, 0.7566], ["O", 0.8971, 0.9793, 0.8032], ["O", 0.2005, 0.5679, 0.8139], ["Be", 0.5805, 0.3993, 0.9382], ["Zr", 0.6162, 0.8181, 0.8606], ["O", 0.6934, 0.0331, 0.8596], ["O", 0.1934, 0.1448, 0.7445], ["Be", 0.1685, 0.8122, 0.9024], ["O", 0.3333, 0.4197, 0.9044], ["O", 0.4172, 0.2585, 0.7106], ["O", 0.0165, 0.9954, 0.9632], ["O", 0.6884, 0.8739, 0.6646], ["Be", 0.2473, 0.5762, 0.7806], ["Zr", 0.3283, 0.5331, 0.6863], ["Be", 0.9923, 0.7523, 0.9434], ["O", 0.6625, 0.32, 0.6664], ["O", 0.1238, 0.4703, 0.8723], ["O", 0.8554, 0.1601, 0.9601], ["O", 0.3262, 0.9352, 0.9132], ["Be", 0.2645, 0.9423, 0.8444], ["Zr", 0.5165, 0.1416, 0.6924], ["O", 0.5026, 0.5623, 0.6625], ["O", 0.2341, 0.7117, 0.7622], ["O", 0.7019, 0.0764, 0.8037], ["O", 0.1693, 0.8254, 0.8676], ["Zr", 0.4666, 0.1122, 0.9327], ["Be", 0.8692, 0.2247, 0.6993], ["Be", 0.3274, 0.225, 0.8528], ["Be", 0.5311, 0.4257, 0.7901], ["Be", 0.5934, 0.5311, 0.8431], ["O", 0.5499, 0.0221, 0.6613], ["O", 0.9998, 0.575, 0.8439], ["O", 0.9953, 0.1827, 0.7044], ["Be", 0.5192, 0.4103, 0.7223], ["O", 0.4751, 0.3643, 0.8581], ["O", 0.8883, 0.373, 0.7109], ["O", 0.13, 0.9471, 0.7085], ["O", 0.7011, 0.0993, 0.708], ["O", 0.0099, 0.826, 0.8226], ["Be", 0.4259, 0.5078, 0.9315], ["O", 0.1952, 0.2304, 0.857], ["O", 0.489, 0.9658, 0.9586], ["O", 0.2912, 0.4072, 0.7215], ["O", 0.7767, 0.7985, 0.9159], ["O", 0.0301, 0.0484, 0.6629], ["O", 0.4839, 0.4511, 0.9567], ["Be", 0.9409, 0.1032, 0.6751], ["Be", 0.1295, 0.5161, 0.9047], ["Be", 0.8365, 0.0693, 0.795], ["O", 0.707, 0.8701, 0.9613], ["O", 0.2017, 0.6197, 0.7078], ["O", 0.7413, 0.5412, 0.8553], ["Be", 0.4383, 0.4629, 0.8779], ["O", 0.8377, 0.1502, 0.6627], ["Zr", 0.3924, 0.7995, 0.733], ["O", 0.6686, 0.7496, 0.7702], ["Zr", 0.8434, 0.8911, 0.7586], ["O", 0.3914, 0.5926, 0.7713], ["O", 0.8455, 0.0767, 0.7597], ["Be", 0.1568, 0.0821, 0.9456], ["O", 0.3024, 0.1222, 0.9587], ["O", 0.6296, 0.9122, 0.9096], ["O", 0.2698, 0.6292, 0.6565], ["O", 0.958, 0.6503, 0.7168], ["O", 0.8029, 0.6581, 0.6627], ["O", 0.6365, 0.3054, 0.9587], ["O", 0.2252, 0.3379, 0.6643], ["Zr", 0.2299, 0.6785, 0.8504], ["Zr", 0.0342, 0.5292, 0.7382], ["Zr", 0.4054, 0.796, 0.9246], ["O", 0.4053, 0.7602, 0.8763], ["Be", 0.5407, 0.6644, 0.7926], ["O", 0.1799, 0.668, 0.9137], ["Be", 0.7275, 0.1615, 0.8378], ["O", 0.4882, 0.6663, 0.9308], ["O", 0.1791, 0.8088, 0.6639], ["O", 0.5496, 0.794, 0.8171], ["Be", 0.1506, 0.9839, 0.7433], ["Zr", 0.3919, 0.1869, 0.7578], ["O", 0.1221, 0.7771, 0.9608], ["O", 0.2698, 0.981, 0.7653], ["Zr", 0.8759, 0.004, 0.9329], ["O", 0.8268, 0.3274, 0.7736], ["Be", 0.3732, 0.4737, 0.7509], ["Be", 0.2363, 0.9345, 0.6857], ["Zr", 0.9774, 0.4419, 0.8042], ["Zr", 0.1853, 0.1831, 0.6992], ["Zr", 0.8703, 0.3153, 0.9309], ["Be", 0.1564, 0.6579, 0.6729], ["O", 0.8928, 0.3006, 0.8379], ["O", 0.2857, 0.6675, 0.9611], ["O", 0.8219, 0.8261, 0.8542], ["O", 0.8693, 0.414, 0.8916], ["Be", 0.7732, 0.6625, 0.9274], ["Zr", 0.1258, 0.2758, 0.8915], ["Zr", 0.6719, 0.7066, 0.69], ["Zr", 0.7055, 0.1442, 0.7554], ["O", 0.9813, 0.6009, 0.7788]]}, "structure_after_r2scan": {"lattice_angstrom": [[9.567, 5.524, 0.0], [-9.567, 5.524, 0.0], [0.0, 0.0, 45.077]], "sites_fractional": [["Ga", 0.0029, 0.5078, 0.6218], ["Ga", 0.1705, 0.8338, 0.6234], ["Ga", 0.007, 0.0077, 0.623], ["Ga", 0.1782, 0.3363, 0.6235], ["Ga", 0.3295, 0.6678, 0.6179], ["Ga", 0.3335, 0.16, 0.6258], ["Ga", 0.5027, 0.5101, 0.6231], ["Ga", 0.6712, 0.8422, 0.623], ["Ga", 0.5052, 0.003, 0.6217], ["Ga", 0.6668, 0.3339, 0.6237], ["Ga", 0.8342, 0.672, 0.6218], ["Ga", 0.8385, 0.1728, 0.6211], ["N", 0.1638, 0.6707, 0.6055], ["N", 0.3374, 0.0005, 0.6084], ["N", 0.1755, 0.17, 0.6084], ["N", 0.3363, 0.5023, 0.6069], ["N", 0.5024, 0.8354, 0.6081], ["N", 0.4987, 0.3356, 0.6114], ["N", 0.6693, 0.6746, 0.608], ["N", 0.8389, 0.0054, 0.6079], ["N", 0.6719, 0.1729, 0.6076], ["N", 0.8306, 0.5014, 0.6085], ["N", 0.0042, 0.8385, 0.6096], ["N", 0.009, 0.34, 0.6099], ["Ga", 0.1655, 0.6675, 0.5636], ["Ga", 0.3335, 0.0, 0.5653], ["Ga", 0.1685, 0.1672, 0.5654], ["Ga", 0.3335, 0.4992, 0.5644], ["Ga", 0.5011, 0.8341, 0.5647], ["Ga", 0.499, 0.333, 0.5664], ["Ga", 0.6667, 0.6678, 0.565], ["Ga", 0.8342, 0.0002, 0.5649], ["Ga", 0.6675, 0.1679, 0.5647], ["Ga", 0.8324, 0.4997, 0.5652], ["Ga", 0.001, 0.8343, 0.5656], ["Ga", 0.0021, 0.3347, 0.5655], ["N", 0.0, 0.5, 0.5506], ["N", 0.1667, 0.8333, 0.5506], ["N", 0.0, 0.0, 0.5506], ["N", 0.1667, 0.3333, 0.5506], ["N", 0.3333, 0.6667, 0.5506], ["N", 0.3333, 0.1667, 0.5506], ["N", 0.5, 0.5, 0.5506], ["N", 0.6667, 0.8333, 0.5506], ["N", 0.5, 0.0, 0.5506], ["N", 0.6667, 0.3333, 0.5506], ["N", 0.8333, 0.6667, 0.5506], ["N", 0.8333, 0.1667, 0.5506], ["Ga", 0.0, 0.5, 0.5072], ["Ga", 0.1667, 0.8333, 0.5072], ["Ga", 0.0, 0.0, 0.5072], ["Ga", 0.1667, 0.3333, 0.5072], ["Ga", 0.3333, 0.6667, 0.5072], ["Ga", 0.3333, 0.1667, 0.5072], ["Ga", 0.5, 0.5, 0.5072], ["Ga", 0.6667, 0.8333, 0.5072], ["Ga", 0.5, 0.0, 0.5072], ["Ga", 0.6667, 0.3333, 0.5072], ["Ga", 0.8333, 0.6667, 0.5072], ["Ga", 0.8333, 0.1667, 0.5072], ["N", 0.1667, 0.6667, 0.493], ["N", 0.3333, 1.0, 0.493], ["N", 0.1667, 0.1667, 0.493], ["N", 0.3333, 0.5, 0.493], ["N", 0.5, 0.8333, 0.493], ["N", 0.5, 0.3333, 0.493], ["N", 0.6667, 0.6667, 0.493], ["N", 0.8333, 1.0, 0.493], ["N", 0.6667, 0.1667, 0.493], ["N", 0.8333, 0.5, 0.493], ["N", 0.0, 0.8333, 0.493], ["N", 1.0, 0.3333, 0.493], ["Ga", 0.1667, 0.6667, 0.4496], ["Ga", 0.3333, 1.0, 0.4496], ["Ga", 0.1667, 0.1667, 0.4496], ["Ga", 0.3333, 0.5, 0.4496], ["Ga", 0.5, 0.8333, 0.4496], ["Ga", 0.5, 0.3333, 0.4496], ["Ga", 0.6667, 0.6667, 0.4496], ["Ga", 0.8333, 1.0, 0.4496], ["Ga", 0.6667, 0.1667, 0.4496], ["Ga", 0.8333, 0.5, 0.4496], ["Ga", 0.0, 0.8333, 0.4496], ["Ga", 1.0, 0.3333, 0.4496], ["N", 0.0, 0.5, 0.4354], ["N", 0.1667, 0.8333, 0.4354], ["N", 0.0, 0.0, 0.4354], ["N", 0.1667, 0.3333, 0.4354], ["N", 0.3333, 0.6667, 0.4354], ["N", 0.3333, 0.1667, 0.4354], ["N", 0.5, 0.5, 0.4354], ["N", 0.6667, 0.8333, 0.4354], ["N", 0.5, 0.0, 0.4354], ["N", 0.6667, 0.3333, 0.4354], ["N", 0.8333, 0.6667, 0.4354], ["N", 0.8333, 0.1667, 0.4354], ["Ga", 0.0, 0.5, 0.392], ["Ga", 0.1667, 0.8333, 0.392], ["Ga", 0.0, 0.0, 0.392], ["Ga", 0.1667, 0.3333, 0.392], ["Ga", 0.3333, 0.6667, 0.392], ["Ga", 0.3333, 0.1667, 0.392], ["Ga", 0.5, 0.5, 0.392], ["Ga", 0.6667, 0.8333, 0.392], ["Ga", 0.5, 0.0, 0.392], ["Ga", 0.6667, 0.3333, 0.392], ["Ga", 0.8333, 0.6667, 0.392], ["Ga", 0.8333, 0.1667, 0.392], ["N", 0.1667, 0.6667, 0.3778], ["N", 0.3333, 1.0, 0.3778], ["N", 0.1667, 0.1667, 0.3778], ["N", 0.3333, 0.5, 0.3778], ["N", 0.5, 0.8333, 0.3778], ["N", 0.5, 0.3333, 0.3778], ["N", 0.6667, 0.6667, 0.3778], ["N", 0.8333, 1.0, 0.3778], ["N", 0.6667, 0.1667, 0.3778], ["N", 0.8333, 0.5, 0.3778], ["N", 0.0, 0.8333, 0.3778], ["N", 1.0, 0.3333, 0.3778], ["H", 0.3333, 1.0, 0.3551], ["H", 0.1667, 0.1667, 0.3551], ["H", 0.3333, 0.5, 0.3551], ["H", 0.5, 0.8333, 0.3551], ["H", 0.6667, 0.6667, 0.3551], ["H", 0.6667, 0.1667, 0.3551], ["H", 0.8333, 0.5, 0.3551], ["H", 0.0, 0.8333, 0.3551], ["H", 1.0, 0.3333, 0.3551], ["Ga", 0.9937, 0.499, 1.0], ["Ga", 0.1608, 0.8265, 0.0001], ["Ga", 0.9966, 0.9939, 0.003], ["Ga", 0.1637, 0.3317, 0.0071], ["Ga", 0.3274, 0.6666, 0.9996], ["Ga", 0.3297, 0.16, 0.9992], ["Ga", 0.4982, 0.4928, 0.9968], ["Ga", 0.6682, 0.8333, 0.9995], ["Ga", 0.4982, 0.9915, 0.9988], ["Ga", 0.6614, 0.3284, 0.9987], ["Ga", 0.8317, 0.6657, 0.9986], ["Ga", 0.8309, 0.1599, 0.0001], ["N", 0.1609, 0.6612, 0.0155], ["N", 0.3309, 0.9939, 0.0135], ["N", 0.1665, 0.1655, 0.0148], ["N", 0.3338, 0.4995, 0.0125], ["N", 0.4983, 0.8275, 0.014], ["N", 0.4944, 0.3275, 0.0136], ["N", 0.662, 0.6614, 0.0126], ["N", 0.8331, 0.9984, 0.0158], ["N", 0.6643, 0.1621, 0.0132], ["N", 0.8261, 0.4963, 0.0137], ["N", 0.997, 0.8286, 0.0154], ["N", 0.9963, 0.3318, 0.0144], ["Ga", 0.1658, 0.6662, 0.0578], ["Ga", 0.3331, 0.9987, 0.0569], ["Ga", 0.1673, 0.1653, 0.0585], ["Ga", 0.3361, 0.5024, 0.0574], ["Ga", 0.5002, 0.8331, 0.0572], ["Ga", 0.4996, 0.3328, 0.0568], ["Ga", 0.6664, 0.6659, 0.0564], ["Ga", 0.8328, 0.9997, 0.0582], ["Ga", 0.6658, 0.1661, 0.0568], ["Ga", 0.8319, 0.4998, 0.057], ["Ga", 0.9995, 0.8315, 0.0579], ["Ga", 0.9978, 0.3335, 0.0582], ["N", 0.0, 0.5, 0.0718], ["N", 0.1667, 0.8333, 0.0718], ["N", 0.0, 0.0, 0.0718], ["N", 0.1667, 0.3333, 0.0718], ["N", 0.3333, 0.6667, 0.0718], ["N", 0.3333, 0.1667, 0.0718], ["N", 0.5, 0.5, 0.0718], ["N", 0.6667, 0.8333, 0.0718], ["N", 0.5, 0.0, 0.0718], ["N", 0.6667, 0.3333, 0.0718], ["N", 0.8333, 0.6667, 0.0718], ["N", 0.8333, 0.1667, 0.0718], ["Ga", 0.0, 0.5, 0.1152], ["Ga", 0.1667, 0.8333, 0.1152], ["Ga", 0.0, 0.0, 0.1152], ["Ga", 0.1667, 0.3333, 0.1152], ["Ga", 0.3333, 0.6667, 0.1152], ["Ga", 0.3333, 0.1667, 0.1152], ["Ga", 0.5, 0.5, 0.1152], ["Ga", 0.6667, 0.8333, 0.1152], ["Ga", 0.5, 0.0, 0.1152], ["Ga", 0.6667, 0.3333, 0.1152], ["Ga", 0.8333, 0.6667, 0.1152], ["Ga", 0.8333, 0.1667, 0.1152], ["N", 0.1667, 0.6667, 0.1294], ["N", 0.3333, 1.0, 0.1294], ["N", 0.1667, 0.1667, 0.1294], ["N", 0.3333, 0.5, 0.1294], ["N", 0.5, 0.8333, 0.1294], ["N", 0.5, 0.3333, 0.1294], ["N", 0.6667, 0.6667, 0.1294], ["N", 0.8333, 1.0, 0.1294], ["N", 0.6667, 0.1667, 0.1294], ["N", 0.8333, 0.5, 0.1294], ["N", 0.0, 0.8333, 0.1294], ["N", 1.0, 0.3333, 0.1294], ["Ga", 0.1667, 0.6667, 0.1728], ["Ga", 0.3333, 1.0, 0.1728], ["Ga", 0.1667, 0.1667, 0.1728], ["Ga", 0.3333, 0.5, 0.1728], ["Ga", 0.5, 0.8333, 0.1728], ["Ga", 0.5, 0.3333, 0.1728], ["Ga", 0.6667, 0.6667, 0.1728], ["Ga", 0.8333, 1.0, 0.1728], ["Ga", 0.6667, 0.1667, 0.1728], ["Ga", 0.8333, 0.5, 0.1728], ["Ga", 0.0, 0.8333, 0.1728], ["Ga", 1.0, 0.3333, 0.1728], ["N", 0.0, 0.5, 0.187], ["N", 0.1667, 0.8333, 0.187], ["N", 0.0, 0.0, 0.187], ["N", 0.1667, 0.3333, 0.187], ["N", 0.3333, 0.6667, 0.187], ["N", 0.3333, 0.1667, 0.187], ["N", 0.5, 0.5, 0.187], ["N", 0.6667, 0.8333, 0.187], ["N", 0.5, 0.0, 0.187], ["N", 0.6667, 0.3333, 0.187], ["N", 0.8333, 0.6667, 0.187], ["N", 0.8333, 0.1667, 0.187], ["Ga", 0.0, 0.5, 0.2305], ["Ga", 0.1667, 0.8333, 0.2305], ["Ga", 0.0, 0.0, 0.2305], ["Ga", 0.1667, 0.3333, 0.2305], ["Ga", 0.3333, 0.6667, 0.2305], ["Ga", 0.3333, 0.1667, 0.2305], ["Ga", 0.5, 0.5, 0.2305], ["Ga", 0.6667, 0.8333, 0.2305], ["Ga", 0.5, 0.0, 0.2305], ["Ga", 0.6667, 0.3333, 0.2305], ["Ga", 0.8333, 0.6667, 0.2305], ["Ga", 0.8333, 0.1667, 0.2305], ["N", 0.1667, 0.6667, 0.2447], ["N", 0.3333, 1.0, 0.2447], ["N", 0.1667, 0.1667, 0.2447], ["N", 0.3333, 0.5, 0.2447], ["N", 0.5, 0.8333, 0.2447], ["N", 0.5, 0.3333, 0.2447], ["N", 0.6667, 0.6667, 0.2447], ["N", 0.8333, 1.0, 0.2447], ["N", 0.6667, 0.1667, 0.2447], ["N", 0.8333, 0.5, 0.2447], ["N", 0.0, 0.8333, 0.2447], ["N", 1.0, 0.3333, 0.2447], ["H", 0.3333, 1.0, 0.2673], ["H", 0.1667, 0.1667, 0.2673], ["H", 0.3333, 0.5, 0.2673], ["H", 0.5, 0.8333, 0.2673], ["H", 0.6667, 0.6667, 0.2673], ["H", 0.6667, 0.1667, 0.2673], ["H", 0.8333, 0.5, 0.2673], ["H", 0.0, 0.8333, 0.2673], ["H", 1.0, 0.3333, 0.2673], ["O", 0.6603, 0.1825, 0.9085], ["O", 0.4934, 0.7137, 0.7094], ["O", 0.108, 0.452, 0.7677], ["O", 0.2786, 0.8579, 0.82], ["Be", 0.4937, 0.2118, 0.8283], ["O", 0.535, 0.9396, 0.7634], ["Zr", 0.8239, 0.5141, 0.6869], ["O", 0.9867, 0.5041, 0.9592], ["O", 0.5416, 0.6195, 0.8652], ["O", 0.8472, 0.8348, 0.7144], ["Be", 0.9149, 0.9017, 0.8259], ["Zr", 0.9295, 0.7247, 0.8627], ["O", 0.4921, 0.2881, 0.9111], ["O", 0.3264, 0.1056, 0.6666], ["Be", 0.984, 0.8146, 0.7187], ["Zr", 0.1307, 0.8114, 0.7879], ["Be", 0.9602, 0.4363, 0.8623], ["O", 0.0151, 0.8642, 0.7567], ["Be", 0.6434, 0.799, 0.9298], ["O", 0.9962, 0.5479, 0.6614], ["O", 0.8504, 0.6913, 0.9585], ["O", 0.0998, 0.1247, 0.9175], ["Be", 0.5805, 0.931, 0.7963], ["O", 0.3718, 0.948, 0.7077], ["O", 0.567, 0.5577, 0.809], ["Be", 0.684, 0.0265, 0.6745], ["O", 0.6557, 0.5285, 0.7089], ["Be", 0.7097, 0.0788, 0.893], ["O", 0.6279, 0.2398, 0.8444], ["O", 0.4895, 0.2789, 0.7975], ["O", 0.6937, 0.5218, 0.9159], ["O", 0.0793, 0.3973, 0.9239], ["Be", 0.1386, 0.649, 0.95], ["O", 0.3447, 0.1115, 0.8425], ["O", 0.561, 0.1965, 0.7384], ["O", 0.0043, 0.7704, 0.9088], ["O", 0.8845, 0.1595, 0.9025], ["Zr", 0.6582, 0.3683, 0.8811], ["O", 0.4784, 0.4246, 0.7564], ["O", 0.9011, 0.9898, 0.8027], ["O", 0.2046, 0.5811, 0.8134], ["Be", 0.5831, 0.4074, 0.9378], ["Zr", 0.6174, 0.8288, 0.8599], ["O", 0.6938, 0.0433, 0.859], ["O", 0.1944, 0.1525, 0.7442], ["Be", 0.1703, 0.8208, 0.9022], ["O", 0.3359, 0.43, 0.9038], ["O", 0.4185, 0.2666, 0.7104], ["O", 0.0174, 0.0034, 0.9628], ["O", 0.69, 0.8808, 0.6644], ["Be", 0.2509, 0.5882, 0.7801], ["Zr", 0.3291, 0.5405, 0.686], ["Be", 0.9946, 0.7586, 0.9434], ["O", 0.6648, 0.327, 0.6661], ["O", 0.1249, 0.48, 0.8716], ["O", 0.8578, 0.1688, 0.9597], ["O", 0.3285, 0.944, 0.9127], ["Be", 0.2652, 0.9528, 0.8444], ["Zr", 0.518, 0.1493, 0.6924], ["O", 0.5044, 0.5706, 0.6622], ["O", 0.2357, 0.7222, 0.7616], ["O", 0.7054, 0.0885, 0.803], ["O", 0.1706, 0.8354, 0.8675], ["Zr", 0.4685, 0.1212, 0.9322], ["Be", 0.8714, 0.2327, 0.6993], ["Be", 0.3275, 0.2362, 0.8524], ["Be", 0.5303, 0.4344, 0.7899], ["Be", 0.5957, 0.5424, 0.8425], ["O", 0.5518, 0.0291, 0.6612], ["O", 0.0005, 0.5845, 0.8435], ["O", 0.9982, 0.1923, 0.7039], ["Be", 0.5196, 0.4181, 0.7223], ["O", 0.476, 0.3752, 0.8575], ["O", 0.8897, 0.3805, 0.7105], ["O", 0.1323, 0.9557, 0.7081], ["O", 0.7039, 0.1072, 0.7079], ["O", 0.0116, 0.8358, 0.8223], ["Be", 0.4295, 0.5169, 0.931], ["O", 0.1958, 0.2431, 0.8561], ["O", 0.4917, 0.975, 0.958], ["O", 0.295, 0.4169, 0.7212], ["O", 0.78, 0.8073, 0.9159], ["O", 0.0326, 0.0565, 0.6626], ["O", 0.4868, 0.4592, 0.9562], ["Be", 0.944, 0.1118, 0.6748], ["Be", 0.1296, 0.5246, 0.904], ["Be", 0.8387, 0.0781, 0.7944], ["O", 0.707, 0.8781, 0.9609], ["O", 0.2022, 0.6262, 0.7075], ["O", 0.7428, 0.5523, 0.855], ["Be", 0.439, 0.4739, 0.8772], ["O", 0.8396, 0.1568, 0.6625], ["Zr", 0.3947, 0.8083, 0.733], ["O", 0.6716, 0.7613, 0.7691], ["Zr", 0.8479, 0.9013, 0.7581], ["O", 0.3947, 0.6052, 0.7705], ["O", 0.8474, 0.0852, 0.7591], ["Be", 0.1577, 0.0902, 0.9453], ["O", 0.3036, 0.1299, 0.9583], ["O", 0.6317, 0.9207, 0.909], ["O", 0.2695, 0.6342, 0.6561], ["O", 0.9613, 0.6591, 0.7162], ["O", 0.8024, 0.6628, 0.6624], ["O", 0.6403, 0.314, 0.9581], ["O", 0.2291, 0.3451, 0.664], ["Zr", 0.2302, 0.6887, 0.8503], ["Zr", 0.0355, 0.5363, 0.7382], ["Zr", 0.4085, 0.8048, 0.9242], ["O", 0.4064, 0.7705, 0.8757], ["Be", 0.5448, 0.6761, 0.7919], ["O", 0.1816, 0.6762, 0.9132], ["Be", 0.7294, 0.1728, 0.8373], ["O", 0.4915, 0.6752, 0.9298], ["O", 0.1822, 0.8157, 0.6638], ["O", 0.5548, 0.8061, 0.8163], ["Be", 0.1535, 0.9925, 0.743], ["Zr", 0.3934, 0.1957, 0.7576], ["O", 0.1246, 0.7827, 0.9605], ["O", 0.2724, 0.9906, 0.7648], ["Zr", 0.8774, 0.0128, 0.9326], ["O", 0.8352, 0.3399, 0.7725], ["Be", 0.3749, 0.4842, 0.7506], ["Be", 0.2382, 0.9425, 0.6854], ["Zr", 0.983, 0.4521, 0.8039], ["Zr", 0.1874, 0.1906, 0.699], ["Zr", 0.8705, 0.3229, 0.9305], ["Be", 0.1575, 0.6641, 0.6729], ["O", 0.8938, 0.3114, 0.8373], ["O", 0.2892, 0.6745, 0.9605], ["O", 0.8245, 0.8378, 0.8538], ["O", 0.8711, 0.4228, 0.8912], ["Be", 0.7751, 0.671, 0.9277], ["Zr", 0.1273, 0.2851, 0.8913], ["Zr", 0.6732, 0.7143, 0.6902], ["Zr", 0.7095, 0.1552, 0.7551], ["O", 0.9855, 0.6106, 0.7786]]}, "definitions": "The barrier for holes is the channel's valence edge less the insulator's, and that for electrons is the insulator's conduction edge less the channel's. By our own rule, the glass's valence edge passes over one filled level for every 20 anions, which in oxides usually puts it 0.2 to 0.7 eV under the highest, and with nitrogen can put it further. Its conduction edge passes over up to as many empty levels that are spread over fewer than ten atoms.", "run_times": ["r²SCAN and HSE06 on the channel's crystal (4 atoms): 11 s on 16 vCPUs (Intel Xeon).", "melt, quench and vibrations of the glass with PET-MAD, 6 runs (120 atoms): 2,564 to 3,360 s each on 4 vCPUs (AMD EPYC).", "r²SCAN relaxation of the glass in the DFT code, 6 runs (120 atoms): 174 to 343 s each on 16 vCPUs (AMD EPYC, Intel Xeon).", "levels of the glass in the DFT code, once with HSE06 and twice with dielectric-dependent PBE0, 6 runs (120 atoms): 174 to 747 s each on 16 vCPUs (AMD EPYC, Intel Xeon).", "melt and quench of the insulator on the channel with PET-MAD, 10 runs (304 atoms): 1,406 to 2,972 s each on 16 vCPUs (AMD EPYC).", "r²SCAN relaxation of the stack in the DFT code, 10 runs (394 atoms): 328 to 767 s each on 16 vCPUs (AMD EPYC, Intel Xeon)."]}